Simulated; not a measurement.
{"material": "amorphous Al₀.₆P₀.₄O₁.₉ on InGaP₂", "family": "amorphous insulators on silicon, germanium and other cubic channels", "design": {"channel": "InGaP2", "host": "Al", "guest": "P", "share": 0.4, "nitrogen": 0}, "what": "one cell of amorphous Al₀.₆P₀.₄O₁.₉", "formula": "Al24O76P16", "method": "Quenched from the melt with the learned potential PET-MAD, which also gave the vibrations, and relaxed with its cell in r²SCAN (our DFT code). The gap with vibrations is from one snapshot, so its difference from the gap at rest is noisy. A gap is at Γ. It passes over one filled level for every 20 anions, and up to as many empty ones that are spread over fewer than ten atoms. The optical permittivity is from r²SCAN in VASP.", "check_against_measurements": {"summary": "This method failed its check, against internal photoemission from one group on 12 channels and photoemission from seven groups on silicon. Between channels, a change in the insulator's conduction edge over the channel's valence edge was 0.68 eV off (root mean square), where 0.5 was allowed and predicting no change gives 0.70. A change of insulator was 0.69 eV off for electrons, against 0.64, and 0.87 for holes, against 0.92. Without silica, both were about twice as far off as predicting no change. Against internal photoemission, the conduction edges of insulators other than silica lay 0.5 eV too low on silicon, on average, and 0.5 eV too high on germanium. Barriers for holes were 0.7 eV too high on average, and Al₂O₃'s and HfO₂'s on silicon 0.9 to 2.3 eV too high. Nine of the alloy channels weren't compared, SiGe among them. The channel's gap, which the barrier for electrons subtracts, is unchecked, as are the density, the permittivity and the bonds.", "properties": {}}, "caveats": ["By our own rule, a cell is partly crystallised if its cations' strongest Bragg peak is over half a perfect crystal's. Glassy ones have 0.15 to 0.4 of it, and some lie between.", "The hybrid's gaps of these glasses can miss those of real films by about 2 eV either way. Silica's is 9.9 eV against a measured 8.9 (Afanas'ev and Stesmans, 2000)."], "quench_ps": 13.8, "partly_crystallised": false, "density_g_cm3": 2.363, "optical_permittivity_zz": 2.217, "gap_ev": {"r2scan": 5.245, "hse06": 6.336, "dielectric_dependent_pbe0": 9.175, "dielectric_dependent_pbe0_with_vibrations": 8.647}, "cations": {"Al": {"anions_around": 4.25, "median_bond_angstrom": 1.776}, "P": {"anions_around": 4.0, "median_bond_angstrom": 1.528}}, "largest_force_left_ev_angstrom": 0.043, "structure_from_learned_potential": {"lattice_angstrom": [[11.871, 0.0, 0.0], [0.0, 11.871, 0.0], [0.0, 0.0, 11.871]], "sites_fractional": [["O", 0.3083, 0.1694, 0.1607], ["P", 0.0528, 0.1379, 0.5338], ["O", 0.6591, 0.4381, 0.666], ["Al", 0.9793, 0.91, 0.6338], ["Al", 0.9393, 0.7253, 0.0372], ["O", 0.1388, 0.4681, 0.995], ["O", 0.8115, 0.586, 0.6971], ["Al", 0.408, 0.2043, 0.2621], ["Al", 0.5334, 0.5221, 0.6931], ["O", 0.4697, 0.417, 0.7798], ["O", 0.6463, 0.5241, 0.1451], ["O", 0.6872, 0.8639, 0.4431], ["O", 0.0279, 0.4628, 0.6068], ["O", 0.3695, 0.0482, 0.9564], ["P", 0.4154, 0.4268, 0.8945], ["O", 0.9446, 0.4054, 0.9679], ["O", 0.6427, 0.9647, 0.623], ["P", 0.3605, 0.0872, 0.7171], ["O", 0.6374, 0.8654, 0.0538], ["O", 0.3255, 0.3207, 0.5569], ["O", 0.4579, 0.3496, 0.2587], ["P", 0.7592, 0.4995, 0.4111], ["O", 0.6683, 0.4192, 0.3716], ["Al", 0.134, 0.8945, 0.0639], ["O", 0.9121, 0.0878, 0.2288], ["O", 0.8619, 0.9934, 0.9911], ["Al", 0.003, 0.3426, 0.6841], ["Al", 0.9756, 0.4147, 0.3014], ["O", 0.5027, 0.4404, 0.9866], ["P", 0.0849, 0.5222, 0.5089], ["O", 0.0768, 0.4495, 0.4019], ["Al", 0.7618, 0.1051, 0.9589], ["P", 0.3357, 0.7718, 0.0845], ["O", 0.7968, 0.2341, 0.9136], ["O", 0.8462, 0.9567, 0.5492], ["Al", 0.5939, 0.7873, 0.9256], ["O", 0.0041, 0.1052, 0.415], ["O", 0.8585, 0.4999, 0.3302], ["O", 0.5243, 0.8902, 0.8365], ["O", 0.3466, 0.1047, 0.5819], ["P", 0.3021, 0.2059, 0.5101], ["O", 0.4866, 0.103, 0.7384], ["P", 0.5956, 0.1881, 0.131], ["O", 0.5741, 0.6615, 0.0067], ["Al", 0.1629, 0.1485, 0.1233], ["O", 0.2824, 0.1766, 0.7618], ["Al", 0.5509, 0.649, 0.162], ["P", 0.0212, 0.4693, 0.0467], ["O", 0.8902, 0.7491, 0.3695], ["O", 0.0689, 0.0355, 0.6029], ["O", 0.7525, 0.7839, 0.6216], ["O", 0.5367, 0.1376, 0.2366], ["P", 0.38, 0.4644, 0.2585], ["Al", 0.602, 0.4154, 0.2365], ["O", 0.1947, 0.1975, 0.9888], ["O", 0.095, 0.1982, 0.2469], ["O", 0.1707, 0.1925, 0.5018], ["O", 0.9099, 0.9441, 0.7557], ["O", 0.7308, 0.7913, 0.8539], ["Al", 0.2066, 0.2628, 0.8591], ["O", 0.812, 0.4539, 0.5278], ["O", 0.9631, 0.7642, 0.8948], ["O", 0.1437, 0.6655, 0.8543], ["O", 0.43, 0.7405, 0.1645], ["O", 0.5016, 0.2173, 0.0474], ["O", 0.7979, 0.7312, 0.0717], ["O", 0.586, 0.6433, 0.7583], ["O", 0.0828, 0.0267, 0.1029], ["O", 0.0143, 0.6305, 0.4926], ["Al", 0.3358, 0.4726, 0.5188], ["Al", 0.3856, 0.9274, 0.8831], ["Al", 0.8219, 0.9161, 0.8611], ["O", 0.2523, 0.6756, 0.0638], ["O", 0.2653, 0.8713, 0.1277], ["O", 0.3264, 0.9674, 0.7455], ["O", 0.6575, 0.2966, 0.1657], ["O", 0.3346, 0.5267, 0.8898], ["O", 0.9851, 0.5916, 0.0634], ["Al", 0.7186, 0.6993, 0.7359], ["P", 0.7265, 0.8197, 0.1333], ["Al", 0.822, 0.371, 0.8945], ["P", 0.7345, 0.8974, 0.5604], ["O", 0.4502, 0.5302, 0.577], ["O", 0.9214, 0.2776, 0.3276], ["O", 0.3484, 0.184, 0.3946], ["O", 0.0784, 0.8144, 0.7197], ["O", 0.4835, 0.547, 0.262], ["O", 0.0031, 0.8373, 0.1073], ["O", 0.2064, 0.5427, 0.5416], ["O", 0.1477, 0.8659, 0.9176], ["O", 0.0995, 0.7445, 0.3294], ["O", 0.7117, 0.617, 0.4271], ["O", 0.6645, 0.7477, 0.2314], ["Al", 0.2181, 0.5853, 0.9538], ["Al", 0.5949, 0.9977, 0.7585], ["Al", 0.9286, 0.9731, 0.1258], ["P", 0.7809, 0.4693, 0.6587], ["O", 0.0232, 0.8359, 0.5091], ["O", 0.7311, 0.4804, 0.9069], ["O", 0.3439, 0.3177, 0.9182], ["O", 0.7075, 0.0227, 0.848], ["O", 0.8575, 0.3829, 0.727], ["O", 0.3069, 0.4662, 0.1595], ["O", 0.679, 0.1058, 0.0815], ["Al", 0.7449, 0.7518, 0.3693], ["Al", 0.3595, 0.1797, 0.0139], ["O", 0.0971, 0.316, 0.786], ["O", 0.0214, 0.414, 0.1632], ["Al", 0.6287, 0.5218, 0.9956], ["P", 0.0125, 0.7493, 0.4165], ["P", 0.0836, 0.7799, 0.8409], ["P", 0.9806, 0.1685, 0.2978], ["O", 0.324, 0.4618, 0.3727], ["O", 0.9842, 0.2318, 0.5848], ["O", 0.3871, 0.8044, 0.9683], ["O", 0.8004, 0.9045, 0.1927]]}, "structure_after_r2scan": {"lattice_angstrom": [[11.919, -0.067, -0.258], [-0.067, 11.882, 0.016], [-0.258, 0.016, 11.71]], "sites_fractional": [["O", 0.312, 0.1585, 0.1628], ["P", 0.0518, 0.1416, 0.537], ["O", 0.6567, 0.4524, 0.6618], ["Al", 0.9808, 0.9131, 0.6356], ["Al", 0.9413, 0.7226, 0.0366], ["O", 0.1358, 0.4667, 0.9979], ["O", 0.8181, 0.5888, 0.7019], ["Al", 0.4092, 0.2019, 0.2681], ["Al", 0.5376, 0.5318, 0.7073], ["O", 0.4814, 0.4242, 0.7948], ["O", 0.6513, 0.5267, 0.1502], ["O", 0.6886, 0.867, 0.4348], ["O", 0.0275, 0.4606, 0.6064], ["O", 0.3731, 0.04, 0.9528], ["P", 0.415, 0.4238, 0.9023], ["O", 0.9372, 0.432, 0.9559], ["O", 0.6432, 0.9594, 0.6204], ["P", 0.3576, 0.0832, 0.7148], ["O", 0.6427, 0.8578, 0.0387], ["O", 0.3314, 0.3257, 0.561], ["O", 0.4557, 0.3472, 0.2661], ["P", 0.7565, 0.5015, 0.4084], ["O", 0.662, 0.421, 0.3744], ["Al", 0.1341, 0.8942, 0.064], ["O", 0.9151, 0.0882, 0.2237], ["O", 0.8605, 0.0003, 0.9912], ["Al", 0.9972, 0.3421, 0.6844], ["Al", 0.9698, 0.416, 0.2976], ["O", 0.4964, 0.4373, 0.0053], ["P", 0.0836, 0.5243, 0.5112], ["O", 0.0728, 0.4573, 0.3991], ["Al", 0.7577, 0.1093, 0.9658], ["P", 0.3371, 0.7694, 0.0816], ["O", 0.8017, 0.2375, 0.9258], ["O", 0.8447, 0.964, 0.5502], ["Al", 0.601, 0.771, 0.9048], ["O", 0.0096, 0.1057, 0.4135], ["O", 0.8524, 0.4969, 0.3277], ["O", 0.5243, 0.8833, 0.8299], ["O", 0.3424, 0.1069, 0.5787], ["P", 0.2983, 0.2131, 0.5119], ["O", 0.4843, 0.099, 0.7373], ["P", 0.5941, 0.1876, 0.1367], ["O", 0.572, 0.6556, 0.0003], ["Al", 0.1658, 0.1476, 0.1248], ["O", 0.2801, 0.1701, 0.76], ["Al", 0.5522, 0.65, 0.1567], ["P", 0.0201, 0.4751, 0.0469], ["O", 0.8908, 0.746, 0.3649], ["O", 0.0715, 0.0396, 0.6076], ["O", 0.7588, 0.7839, 0.6136], ["O", 0.5386, 0.1388, 0.2444], ["P", 0.3763, 0.4594, 0.2597], ["Al", 0.595, 0.4177, 0.2351], ["O", 0.199, 0.1897, 0.987], ["O", 0.0979, 0.2004, 0.2454], ["O", 0.1665, 0.2065, 0.5134], ["O", 0.9167, 0.9473, 0.7597], ["O", 0.7406, 0.8015, 0.8486], ["Al", 0.2073, 0.2562, 0.8562], ["O", 0.8108, 0.4587, 0.5289], ["O", 0.9657, 0.7449, 0.8912], ["O", 0.1502, 0.6623, 0.8514], ["O", 0.4388, 0.7471, 0.1607], ["O", 0.4991, 0.2119, 0.0484], ["O", 0.8009, 0.724, 0.069], ["O", 0.5989, 0.6569, 0.77], ["O", 0.0857, 0.0254, 0.1047], ["O", 0.0159, 0.6347, 0.4999], ["Al", 0.337, 0.4797, 0.5264], ["Al", 0.3889, 0.9205, 0.8783], ["Al", 0.8209, 0.9315, 0.8567], ["O", 0.2605, 0.6654, 0.07], ["O", 0.2667, 0.8656, 0.127], ["O", 0.3243, 0.9623, 0.739], ["O", 0.6531, 0.2993, 0.1691], ["O", 0.3317, 0.5198, 0.8911], ["O", 0.9989, 0.5972, 0.0788], ["Al", 0.7335, 0.706, 0.7343], ["P", 0.7306, 0.8152, 0.1244], ["Al", 0.8161, 0.3733, 0.8937], ["P", 0.7356, 0.8996, 0.5558], ["O", 0.4451, 0.5447, 0.595], ["O", 0.9246, 0.2767, 0.3245], ["O", 0.335, 0.1919, 0.3931], ["O", 0.0719, 0.8081, 0.7172], ["O", 0.4795, 0.5418, 0.2459], ["O", 0.0034, 0.8383, 0.1048], ["O", 0.206, 0.5424, 0.5464], ["O", 0.1416, 0.8616, 0.918], ["O", 0.0998, 0.7443, 0.3349], ["O", 0.7122, 0.6195, 0.4225], ["O", 0.668, 0.7479, 0.2241], ["Al", 0.2193, 0.5797, 0.9554], ["Al", 0.5918, 0.9942, 0.7542], ["Al", 0.9318, 0.9723, 0.1254], ["P", 0.7802, 0.4746, 0.6585], ["O", 0.0187, 0.8429, 0.5069], ["O", 0.7153, 0.4715, 0.9039], ["O", 0.3457, 0.3123, 0.9142], ["O", 0.705, 0.0322, 0.8445], ["O", 0.8525, 0.3833, 0.7268], ["O", 0.2931, 0.4481, 0.1652], ["O", 0.6777, 0.1074, 0.0887], ["Al", 0.7469, 0.7539, 0.3647], ["Al", 0.3589, 0.1681, 0.0146], ["O", 0.0947, 0.3115, 0.7867], ["O", 0.0104, 0.4074, 0.1576], ["Al", 0.6261, 0.516, 0.0005], ["P", 0.0125, 0.7508, 0.4184], ["P", 0.082, 0.7714, 0.8398], ["P", 0.9848, 0.1699, 0.2944], ["O", 0.3343, 0.4728, 0.3784], ["O", 0.977, 0.2305, 0.5835], ["O", 0.3753, 0.7981, 0.9602], ["O", 0.805, 0.9009, 0.1866]]}, "run_times": ["r²SCAN and HSE06 on the channel's crystal in our DFT code (8 atoms): 85 s on 16 vCPUs (Intel Xeon).", "melt, quench and vibrations of the glass with PET-MAD, 6 runs (116 atoms): 2,844 to 3,034 s each on 4 vCPUs (AMD EPYC).", "r²SCAN relaxation of the glass in our DFT code, with no result: 338 s on 16 vCPUs (AMD EPYC).", "r²SCAN relaxation of the glass in our DFT code, 5 runs (116 atoms): 113 to 223 s each on 16 vCPUs (AMD EPYC).", "levels of the glass in our DFT code, once with HSE06 and twice with dielectric-dependent PBE0, 5 runs (116 atoms): 289 to 526 s each on 16 vCPUs (AMD EPYC, Intel Xeon).", "melt and quench of the insulator on the channel with PET-MAD, 10 runs (245 atoms): 583 to 2,730 s each on 16 vCPUs (AMD EPYC, Intel Xeon).", "r²SCAN relaxation of the stack in our DFT code, 10 runs (245 atoms): 222 to 728 s each on 16 vCPUs (AMD EPYC, Intel Xeon)."]}